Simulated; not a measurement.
{"fragment": "Al(N(CH3)2)2(Me-amd)", "formula": "AlC8H21N4", "abbreviations": {"Me-amd": "N,N'-dimethylacetamidinate, C4H9N2"}, "face": "RuAl(110)", "about": "Part of a network of reactions for the thermal atomic layer deposition of RuAl on itself. The slab was cut from the crystal at rev-vdW-DF2's lattice (a = 2.993 Å), and is 6.3 Å thick, with its lowest 50% of atoms held and Al and Ru outermost. In rev-vdW-DF2 its surface energy is 42% above that of the lowest face that was tried, (100), at chemical potentials midway between those of the film's equilibria with its two neighbouring solids. In rev-vdW-DF2's tests of this slab with Cl, CO and an adatom, a finer k-mesh than the energies' moved an energy of adsorption by up to 0.007 eV (0.4%), a wider cell (where the site was the same) by 0.01 eV (0.6%), and more held layers by 0.05 eV (2.7%), where the percentages are of those energies' mean size. The clean slab has no moment in rev-vdW-DF2, but r²SCAN+rVV10 has a magnetic state that is 1 meV an atom lower, which isn't used.", "method": "Plane-wave PAW DFT. rev-vdW-DF2 made the structures and vibrations, from starts that learned potentials proposed, and r²SCAN+rVV10, optB88-vdW and RPBE are single points on those structures. optB88-vdW is close kin to rev-vdW-DF2, so their agreement shows little, and RPBE has no dispersion, so it binds large fragments too weakly. A star marks what is adsorbed. Each fragment is alone in its cell on a clean face, where a film that grows is crowded and rough. Energies are electronic, with no zero-point energy unless they say so. The slab is Al56Ru56, with its lowest 56 atoms held, in a cell of 1.77 nm² by 27.5 Å, with a dipole correction. Its k-mesh is 2×2 shifted for structures and 3×3 shifted for energies, which are extrapolated from a Gaussian smearing of 0.2 eV. Each energy had a search for lower electronic states. rev-vdW-DF2's also tested for a magnet, and the other methods have spin only where it found one. Free molecules and solids were relaxed in rev-vdW-DF2 too, in cells and meshes of their own, and each method has one cutoff for them and the slab. Atoms count as bonded within 1.22 times the sum of their covalent radii plus 0.1 Å, and hollows of different stacking aren't told apart. Wavenumbers are with the slab held still, so by the reduced mass the stretch of a bond to one of its atoms is too low, by up to about half where that atom is much the lighter.", "search": "The learned potential PET-MAD relaxed 112 starts, which were made by docking it at random sites. It then tried 96 changes to the lowest. Another learned potential relaxed 144 more starts. DFT relaxed 5 of the proposed structures. Its state came from none of those searches' starts, but from a second search or a saddle's descent.", "known_errors": ["Against 9 binding energies of H, O and small molecules on Ru, Rh and Ir, derived from measurements, the mean absolute error was 0.33 eV (29% of the mean size) in rev-vdW-DF2, 0.49 (43%) in r²SCAN+rVV10, 0.33 (29%) in optB88-vdW and 0.29 (25%) in RPBE. In rev-vdW-DF2, all of them were too strong. RPBE's error is mostly that of NH₃ and two alkanes, which it binds too weakly or not at all. In rev-vdW-DF2, 7 differences between them of over 0.2 eV (0.61 on average) were 25% off, and 100% had the right sign. So rev-vdW-DF2 missed our pass mark (0.2 eV and 25%, with differences under 50% off and 85% right in sign). Trends between faces are barely tested. No measured case had a halogen, a precursor or a large ligand, or was on Mo or a compound.", "In all 26 whole reactions that were checked against tabulated enthalpies (of metal halides, carbonyls and RuO₄), all four methods put the way from the gaseous precursor to the film too far uphill, by a mean 1.6 to 1.9 eV a molecule (47% to 57% of the mean size). Their spread doesn't show this error, and how it's shared among the steps is unknown.", "A random 75 early fragments were searched again, about three times as hard and from another seed. In rev-vdW-DF2 that found a state over 0.1 eV lower (3% of a mean formation energy) in 6 of them, by at most 0.8 eV. The larger ones among them had had about 50 to 65 starts on PET-MAD, where later ones have 112."], "first_starts_that_became_something_else_on_PET-MAD": {"Al(N(CH3)2)2* + Me-amd*": 10, "Al(N(CH3)2)(Me-amd)* + N(CH3)2*": 3, "Al(CH3NC(CH2)NCH3)(N(CH3)2)2* + H*": 2}, "adsorption_energy_eV": {"reaction": "Al(N(CH3)2)2(Me-amd)(g) → Al(N(CH3)2)2(Me-amd)*", "rev-vdW-DF2": -2.69, "r²SCAN+rVV10": -3.04, "optB88-vdW": -2.65, "RPBE": 0.11, "range": "3.15 eV, 148% of their mean size (0.39 eV without RPBE)", "signs": "differ, but only by RPBE's"}, "formation_energy_eV": {"reaction": "Al(solid) + 8 CH4(g) + 4 NH3(g) → Al(N(CH3)2)2(Me-amd)* + 11.5 H2(g)", "rev-vdW-DF2": 4.02, "r²SCAN+rVV10": 4.72, "optB88-vdW": 3.66, "RPBE": 8.83, "range": "5.17 eV, 97% of their mean size (1.06 eV without RPBE)", "signs": "agree"}, "desorption": {"about": "Whole, by detailed balance with an ideal gas, assuming that every collision sticks with no barrier, on 15 sites a nm². It may react sooner. The adsorbate's atoms vibrate harmonically on a rigid slab, with imaginary modes and those under 50 cm⁻¹ raised to that, which understates the entropy of what is loosely bound.", "°C": [200, 300, 400], "rev-vdW-DF2_zero_point_change_on_adsorbing_eV": 0.02, "free_energy_of_adsorption_at_10_Pa_eV": {"rev-vdW-DF2": [-0.85, -0.46, -0.08], "r²SCAN+rVV10": [-1.21, -0.82, -0.43], "optB88-vdW": [-0.81, -0.42, -0.03]}, "log10_rate_constant_per_s": {"rev-vdW-DF2": [-5.3, -0.3, 3.1], "r²SCAN+rVV10": [-9.1, -3.5, 0.4], "optB88-vdW": [-4.9, 0.0, 3.4], "range": [4.2, 3.5, 3.0]}, "unbound_at_this_structure_or_too_weakly_bound_for_a_rate_in": ["RPBE"]}, "in_rev-vdW-DF2": {"bonded": "Al to 1 Al and 2 Ru; N to 1 Ru (×3); H to 1 Ru", "bonds_to_the_slab_Å": {"Al1–Ru(s)": [2.56, 2.66], "Al1–Al(s)": [2.72], "N6–Ru(s)": [2.29], "H14–Ru(s)": [1.99], "N24–Ru(s)": [2.27], "N30–Ru(s)": [2.16]}, "own_bonds_Å": {"Al1–N6": 1.92, "C2–N6": 1.48, "N6–C7": 1.48, "C11–H14": 1.17, "Al1–N15": 1.89, "C11–N15": 1.43, "N15–C16": 1.44, "C16–H18": 1.15, "Al1–N24": 1.97, "C20–N24": 1.5, "N24–C25": 1.43, "C25–C26": 1.51, "C25–N30": 1.3, "N30–C31": 1.48}, "bader_charge_e": 0.14, "bader_charges_e": {"Al1": 2.18, "C2": 0.31, "N6": -1.28, "C7": 0.31, "C11": 0.36, "N15": -1.33, "C16": 0.34, "C20": 0.27, "N24": -1.26, "C25": 0.94, "C26": 0.01, "N30": -1.09, "C31": 0.29}, "work_function_eV": {"clean": 4.91, "with_it": 3.7}, "d_band_centre_of_the_bonded_atoms_when_clean_eV": -0.83, "largest_move_of_a_slab_atom_Å": 0.24, "wavenumbers_cm-1": "59 73 84 91 110 134 139 142 155 170 183 187 196 206 214 223 234 237 254 263 277 309 323 330 345 357 379 389 396 418 434 457 554 560 584 592 648 797 914 930 940 968 978 1003 1006 1034 1047 1060 1071 1075 1080 1093 1100 1113 1123 1135 1195 1200 1210 1284 1321 1342 1347 1368 1372 1378 1388 1399 1404 1406 1411 1418 1424 1425 1432 1439 1440 1446 1451 1460 1538 2230 2344 2851 2865 2886 2900 2910 2912 2918 2937 2938 2945 2983 3000 3006 3017 3028 3034 3040 3048 3074", "poses_and_their_eV_above_it_on_the_structures_mesh": [["Al to 1 Al and 2 Ru; N to 1 Ru (×3); H to 1 Ru", 0.0], ["Al to 1 Al and 2 Ru; N to 1 Ru (×2)", 0.01], ["Al to 1 Al and 2 Ru; N to 1 Ru (×2); C to 1 Ru; N to 1 Al and 1 Ru", 0.07], ["Al to 1 Al and 2 Ru; N to 1 Ru (×2); H to 1 Ru; N to 1 Al and 1 Ru", 0.09], ["Al to 1 Al and 2 Ru; N to 1 Ru (×2); N to 1 Al; C to 1 Ru; H to 1 Ru", 0.12]], "structure_Å": "Al1 0.00 0.00 2.16; C2 2.37 1.53 3.07; H3 2.27 1.51 4.17; H4 3.44 1.66 2.81; H5 1.83 2.40 2.67; N6 1.87 0.27 2.47; C7 2.73 -0.79 3.04; H8 3.79 -0.54 2.88; H9 2.56 -1.76 2.56; H10 2.56 -0.89 4.13; C11 -2.51 1.16 2.86; H12 -3.08 1.65 3.67; H13 -2.87 0.13 2.73; H14 -2.87 1.73 1.91; N15 -1.10 1.27 3.04; C16 -0.75 2.66 3.17; H17 -1.51 3.21 3.75; H18 -0.72 3.19 2.14; H19 0.23 2.81 3.63; C20 0.09 -2.86 2.93; H21 -0.37 -3.85 2.78; H22 0.28 -2.71 4.01; H23 1.05 -2.87 2.39; N24 -0.80 -1.79 2.37; C25 -2.06 -2.06 2.97; C26 -2.17 -1.79 4.45; H27 -3.13 -1.31 4.70; H28 -1.36 -1.12 4.77; H29 -2.10 -2.72 5.04; N30 -3.03 -2.62 2.29; C31 -4.23 -2.98 3.06; H32 -4.81 -3.71 2.47; H33 -3.98 -3.44 4.03; H34 -4.87 -2.10 3.23; Al(s) -0.76 1.26 -0.13; Ru(s) 1.74 0.44 0.20; Ru(s) -0.81 -1.36 0.15; Ru(s) -3.22 2.15 -0.01; Ru(s) -3.16 -3.00 0.17"}, "run_times": ["a search for a fragment's poses with the learned potential PET-MAD (146 atoms): 1,962 s on 16 vCPUs (Intel Xeon).", "relaxations with a learned potential, and not DFT (146 atoms): 25 s on one shared H100.", "rev-vdW-DF2 relaxation of a slab, 6 runs (112 to 146 atoms): 59 to 1,313 s each on 16 vCPUs (AMD EPYC, Intel Xeon).", "rev-vdW-DF2 single point on a slab, with a search for lower electronic states, 4 runs (112 to 146 atoms): 66 to 1,304 s each on 16 vCPUs (AMD EPYC, Intel Xeon).", "r²SCAN+rVV10 single point on a slab, with a search for lower electronic states, 2 runs (112 to 146 atoms): 235 to 366 s each on 16 vCPUs (AMD EPYC).", "optB88-vdW single point on a slab, with a search for lower electronic states, 2 runs (112 to 146 atoms): 145 to 222 s each on 16 vCPUs (Intel Xeon).", "RPBE single point on a slab, with a search for lower electronic states, 2 runs (112 to 146 atoms): 73 to 84 s each on 16 vCPUs (AMD EPYC, Intel Xeon).", "rev-vdW-DF2 force constants of an adsorbate by finite differences in the DFT code, 6 runs (146 atoms): 994 to 1,791 s each on 16 vCPUs (AMD EPYC, Intel Xeon)."]}